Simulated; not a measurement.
{"material": "amorphous Hf₇₇Si₁₅Zr₈ oxynitride with 42% N", "nominal_atomic_percent": {"Hf": 29.02, "N": 26.17, "O": 36.14, "Si": 5.65, "Zr": 3.02}, "how_its_cells_were_made": "The learned potential PET-MAD-S 1.6 cooled 6 melts of about 100 atoms (starting temperature 4200 to 4500 K) at 93 to 99 K/ps, with its pressure corrected to DFT's, to 45% of their starting temperature, and then to 300 K in a few ps. VASP, in r²SCAN+rVV10 without spin, then relaxed each glass's atoms and volume at 0 K. Springs kept the hot anions from pairing. So fast a quench leaves more disorder than a real glass has, and the composition may really crystallise or unmix.", "cell": "Number 4 of 6. One cell's values scatter about the glass's.", "atoms_in_the_cell": {"Hf": 29, "N": 26, "O": 37, "Si": 6, "Zr": 3}, "structure": {"method": "A learned potential's quench, last relaxed in r²SCAN+rVV10 by our DFT code.", "cubic_cell_side_angstrom": 10.801, "positions_angstrom": {"Hf": [[9.03, 5.95, 3.9], [9.7, 2.72, 5.91], [4.11, 1.72, 6.87], [8.78, 8.15, 1.54], [3.19, 4.92, 6.95], [0.88, 8.69, 3.18], [5.14, 5.97, 9.38], [0.27, 5.88, 0.88], [9.24, 9.43, 5.68], [10.02, 0.58, 8.32], [6.89, 6.78, 6.89], [2.51, 5.17, 3.69], [1.84, 7.5, 8.38], [3.5, 7.85, 1.72], [5.88, 6.15, 3.44], [3.63, 7.96, 5.05], [10.3, 5.95, 6.95], [1.67, 10.22, 6.12], [4.52, 2.21, 10.1], [6.12, 9.73, 2.95], [8.75, 8.03, 9.14], [3.13, 0.65, 1.74], [0.68, 10.29, 0.15], [1.1, 3.33, 8.56], [7.91, 0.55, 10.74], [4.98, 2.8, 3.02], [0.18, 2.68, 0.6], [3.29, 4.48, 0.79], [10.21, 0.72, 2.91]], "N": [[7.36, 9.72, 1.35], [8.29, 1.4, 8.84], [7.55, 2.93, 6.54], [10.11, 4.51, 10.38], [3.58, 6.41, 8.36], [2.28, 7.19, 3.42], [8.6, 6.04, 8.17], [2.32, 8.38, 6.62], [1.02, 1.09, 1.74], [3.11, 3.08, 7.96], [1.84, 9.19, 9.58], [6.33, 7.5, 8.66], [4.29, 4.93, 2.67], [0.3, 1.46, 9.83], [9.06, 1.89, 1.46], [7.02, 5.4, 5.06], [4.95, 7.97, 3.33], [4.03, 2.45, 1.3], [2.11, 3.95, 5.28], [1.29, 5.31, 7.69], [10.23, 9.7, 1.92], [4.69, 4.22, 10.25], [7.63, 7.03, 2.86], [7.27, 9.74, 9.35], [3.05, 0.64, 10.48], [5.67, 0.86, 3.49]], "O": [[1.85, 3.58, 10.47], [2.54, 9.68, 4.31], [9.75, 9.96, 9.84], [7.69, 7.44, 0.0], [7.69, 10.0, 4.4], [5.25, 3.05, 5.36], [5.68, 4.97, 7.25], [2.93, 2.15, 3.42], [9.74, 7.36, 5.31], [0.04, 10.05, 4.5], [9.86, 3.87, 7.83], [4.59, 9.55, 9.24], [5.72, 0.32, 6.47], [6.18, 1.31, 10.78], [8.59, 2.2, 4.0], [2.03, 9.29, 1.62], [6.82, 3.51, 2.54], [7.52, 3.86, 9.21], [1.31, 4.46, 2.13], [5.52, 8.16, 6.11], [3.89, 5.96, 5.22], [4.56, 9.71, 1.44], [3.09, 0.11, 7.75], [2.2, 6.41, 0.57], [9.28, 4.41, 2.56], [8.03, 8.61, 7.05], [10.15, 7.45, 0.03], [5.66, 2.16, 8.29], [0.35, 1.9, 7.14], [10.69, 9.91, 7.04], [10.6, 7.6, 8.09], [8.9, 0.68, 6.14], [0.35, 2.0, 4.41], [9.84, 4.65, 5.32], [2.57, 1.26, 5.65], [4.81, 7.09, 0.32], [10.39, 6.97, 2.61]], "Si": [[8.38, 3.05, 2.54], [8.97, 4.61, 9.09], [7.26, 2.54, 8.24], [1.92, 2.41, 4.67], [3.1, 10.25, 9.29], [6.41, 4.1, 6.01]], "Zr": [[6.05, 8.79, 10.69], [6.02, 9.49, 7.75], [7.0, 1.1, 5.1]]}}, "density": {"method": "The volume that VASP's r²SCAN+rVV10 gave after the learned potential's quench.", "known_error": "It was 4% from the measured density (root mean square) in 45 oxide glasses and dense films.", "g_per_cm3": 8.66}, "thermal_conductivity": {"method": "Calculated by the harmonic theory of Allen and Feldman, in r²SCAN+rVV10 without spin, by our plane-wave PAW DFT code. That relaxed the cell's atoms again at its volume, to 0.003 eV/Å, and found its force constants by perturbation theory, at 500 eV and Γ. They were interpolated to 4×4×4 wavevectors, with the long-ranged forces of the Born charges. A mode's diffusivity sums its couplings to the others by the heat flux, and we gave that sum's delta function a Gaussian's standard deviation of 1.2 meV, which is four spacings of the lower half of the modes. The modes have Bose–Einstein statistics, and the structure is frozen at every temperature. Anharmonicity, the long free paths of sound waves, any electrons' heat and a film's interfaces are left out.", "known_error": "It usually reads low, and it failed its check on films. For about 55 bulk oxide glasses at room temperature, it gave a median 0.8 of the measured value, and 0.65 to 1.1 for eight in ten. About a quarter of those were measured as diffusivities, which we multiplied by our own heat capacities. For 19 oxide and nitride films the median was 0.8 too, but that range was 0.5 to 1.6, and it predicted the changes between one laboratory's films no better than assuming none. In–Zn and In–Ga–Zn oxides read 0.45 to 0.75, and no oxide of Hf or Zr could be checked. Other temperatures are nearly unchecked, and the cold values can be much lower still, as Si₃N₄'s was at 100 K.", "at_300_k_w_per_m_k": 0.762, "along_x_y_and_z_at_300_k_w_per_m_k": [0.769, 0.753, 0.765], "by_temperature_w_per_m_k": {"100 K": 0.373, "150 K": 0.511, "200 K": 0.619, "250 K": 0.702, "300 K": 0.762, "400 K": 0.842, "500 K": 0.887, "600 K": 0.915}}, "dielectric_response": {"method": "Perturbation theory in r²SCAN+rVV10 by our DFT code, on a shifted 2×2×2 mesh, with the ions' part from the harmonic modes at Γ. One soft mode can dominate that part in a cell.", "known_error": "These weren't themselves checked against measurements. In 356 oxide cells both constants were a median 2% above those of a method in VASP, whose static constant erred by about 25% against measured oxides. That one was 1.6 to 1.8 times too high for five of nine films with much La or Zr, and only 0.4 to 0.6 of the four highest measured constants, those of Nb₂O₅, SrTa₂O₆, LaLuO₃ and a bismuth borate.", "electronic_dielectric_constant": 5.4, "static_dielectric_constant": 20.4, "mean_born_charges_e": {"Hf": 4.87, "N": -3.13, "O": -2.59, "Si": 3.59, "Zr": 4.84}}, "run_times": ["r²SCAN+rVV10 relaxation, perturbation theory with a field and Allen–Feldman sums in our DFT code (101 atoms): 915 s on 16 vCPUs (AMD EPYC)."]}